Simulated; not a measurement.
{"formula": "EuGa2Se4", "space_group": "Fddd", "property": "relaxed structure and ground state", "method": {"name": "vdW-DF2", "program": "VASP 6.6.1", "in_general": "The crystal is relaxed with density functional theory in VASP, a plane-wave PAW code, using vdW-DF2, a nonlocal van der Waals functional, with spin. DFT starts from a learned potential's guess (PET-MAD or PET-OMat) where that lies near the starting structure, and from the starting structure too where the guess goes far. A few collinear magnetic orders are tried wherever a moment survives, and the relaxation keeps the starting symmetry unless such an order lowers it. All this is at 0 K, for perfectly ordered crystals, without zero-point energy, spin–orbit coupling or a Hubbard U. VASP gives the energies, forces and stresses, and our own optimiser moves the atoms and the cell, with the stress corrected for the finite cutoff.", "caveats": ["The ground state's runs didn't search the filling of the open d or f shell, so a state of lower energy, perhaps with a gap, may have been missed."]}, "caution": "Some of these results are doubtful; see the notes after them.", "structure": {"origin_choice": 2, "cell": {"a": 13.334, "b": 22.112, "c": 22.219}, "sites": [["Eu", "8a", 0.125, 0.125, 0.125], ["Eu", "8b", 0.125, 0.125, 0.625], ["Eu", "16g", 0.125, 0.125, 0.3731], ["Ga", "32h", 0.0866, 0.3038, 0.2499], ["Ga", "32h", 0.1236, 0.2626, 0.7503], ["Se", "32h", 0.001, 0.25, 0.3364], ["Se", "32h", 0.001, 0.2503, 0.6641], ["Se", "32h", -0.0005, 0.3445, 0.4989], ["Se", "32h", 0.0174, 0.0817, 0.751]], "relaxed_in": "vdW-DF2", "starting_structure": "a measured one from the Crystallography Open Database", "before_relaxation": {"space_group": "Fddd", "origin_choice": 2, "cell": {"a": 12.736, "b": 21.336, "c": 21.579}, "sites": [["Eu", "8a", 0.125, 0.125, 0.125], ["Eu", "8b", 0.125, 0.125, 0.625], ["Eu", "16g", 0.125, 0.125, 0.3731], ["Ga", "32h", 0.0842, 0.3044, 0.2498], ["Ga", "32h", 0.1233, 0.2614, 0.7506], ["Se", "32h", 0.0012, 0.2502, 0.3352], ["Se", "32h", 0.0014, 0.2502, 0.665], ["Se", "32h", 0.0008, 0.3432, 0.4986], ["Se", "32h", 0.0148, 0.0813, 0.751]]}}, "values": {"volume_Å3_per_atom": 29.25, "density_g_per_cm3": 4.93, "formation_energy_eV_per_atom": -1.02, "band_gap_eV": 0.0, "magnetic_order": "ferrimagnetic", "net_spin_moment_μB_per_formula_unit": 0.0, "largest_atomic_spin_moment_μB": 6.85}, "measured": ["Measured at an unlisted temperature: a = 12.736 Å, b = 21.336 Å and c = 21.579 Å (Revue de Chimie Minerale 18, 277, 1981; COD 1537039). The relaxed volume is 11.7% larger. In the measured cell, the relaxed fractional coordinates put every atom within 0.04 Å of its measured place."], "notes_on_the_results": {"notes": ["Relaxed EuGa₂Se₄: space group Fddd, 56 atoms in the primitive cell, 29.25 Å³ per atom, 4.93 g/cm³", "Neighbours: Eu1, Eu2 and Eu3 have 8 Se at 3.29 to 3.36 Å. Ga1 and Ga2 have 4 Se at 2.48 to 2.54 Å [GaSe₄, with angles of 98 to 124°]. Se1 and Se2 have 2 Ga at 2.53 to 2.54 Å (82° apart) and 2 Eu at 3.32 to 3.36 Å. Se3 and Se4 have 2 Ga at 2.48 to 2.54 Å (110 to 111° apart) and 2 Eu at 3.29 Å. The shortest Ga–Ga distance is 3.32 Å.", "Formation energy: −1.020 eV per atom, from bcc Eu (space group Im-3m, antiferromagnetic in vdW-DF2), α-Ga (space group Cmce) and trigonal Se (space group P3_121).", "Magnetism: undecided, since a doubled cell would be over our limit of 80 atoms, and so no order that alternates from cell to cell was tried. The results here are for the lowest order that was found without doubling the cell, which is ferrimagnetic, with no net moment. There too, the lowest states are too close to rank with confidence. Its opposed Eu moments are equal, as in an antiferromagnet, and it counts as ferrimagnetic only because no symmetry relates their sites. Spins are opposed in all of the Eu1–Eu3 pairs at 5.51 Å and in all of the Eu2–Eu3 pairs at 5.60 Å. The pairs that Se bridges at over 140° are Eu–Se–Eu at 6.46 Å (149 to 151°), all opposed. The moments within atomic spheres, whose radii are about 0.4 of each atom's shortest bond and so grow with it, are Eu1 6.84, Eu2 6.85, Eu3 −6.84 μB.", "This is the lowest state found from seven collinear starts. On the structure relaxed from parallel spins, rougher runs with fewer k-points give the states these energies in meV per Eu, by the share of pairs that are opposed: all of Eu1–Eu3 at 5.52 Å, all of Eu2–Eu3 at 5.61 Å, none of Eu1–Eu3 at 6.46 Å and none of Eu2–Eu3 at 6.46 Å, −0.7; all of Eu1–Eu3 at 5.52 Å, none of Eu2–Eu3 at 5.61 Å, all of Eu1–Eu3 at 6.46 Å and none of Eu2–Eu3 at 6.46 Å, −0.5; all of Eu1–Eu3 at 5.52 Å, none of Eu2–Eu3 at 5.61 Å, none of Eu1–Eu3 at 6.46 Å and all of Eu2–Eu3 at 6.46 Å, −0.5; this order (all of Eu1–Eu3 at 5.52 Å, all of Eu2–Eu3 at 5.61 Å, all of Eu1–Eu3 at 6.46 Å and all of Eu2–Eu3 at 6.46 Å), −0.5; parallel, 0. With each relaxed and with the full k-points, this state lies 0.3 meV per Eu below parallel spins. The order that is lowest in the list has no final run to set against this one, so the pattern of the opposed spins is in doubt. The list leaves out further states, from −0.3 up.", "Band gap (vdW-DF2): none, or under 0.05 eV, as the valence and conduction bands touch or nearly do. They are at most 0.01 eV apart, and the search goes no further. The density of states at the Fermi level, averaged over about 0.1 eV, is 0.22 per eV per atom. Its spin polarisation is 1%, in favour of the spin of the negative moments. It isn't a half-metal: the spin of the positive moments has a gap of 1.48 eV, but the Fermi level lies 0.25 eV above it. But vdW-DF2 puts europium's filled 4f states too high, which often closes a gap, and makes what is said of the two spins unreliable. The electrons here nearly fill whole bands, so the real crystal may well be a semiconductor."], "on_the_method": {"caveats": ["The density of states at the Fermi level, averaged over about 0.1 eV, is 0.22 per eV per atom. Its spin polarisation is 1%, in favour of the spin of the negative moments. It isn't a half-metal: the spin of the positive moments has a gap of 1.48 eV, but the Fermi level lies 0.25 eV above it. But vdW-DF2 puts europium's filled 4f states too high, which often closes a gap, and makes what is said of the two spins unreliable.", "The order that is lowest in the list has no final run to set against this one, so the pattern of the opposed spins is in doubt."]}}, "run_times": {"this_calculation": ["The learned potential PET-OMat, first guess at the structure, which DFT may not use (56 atoms): 11 s on 4 vCPUs (AMD EPYC).", "VASP, vdW-DF2 single point, 11 runs (56 atoms, spin-polarised): from 20 min (4 k-points, light settings) to 61 min (3×3×3 k-mesh) on 32 vCPUs, summing to 7.7 h.", "The learned potential PET-OMat, finite-difference Hessian to precondition DFT's relaxation, 3 runs (56 atoms): 14 to 17 s each on 4 vCPUs (AMD EPYC), summing to 47 s.", "VASP, vdW-DF2 relaxation, 2 runs (56 atoms, 16 k-points, spin-polarised): 2.8 h (4 steps) and 5.2 h (11 steps) on 32 vCPUs.", "VASP, vdW-DF2 relaxation, unfinished (56 atoms, 16 k-points, spin-polarised): 10 h on 32 vCPUs (Intel Xeon).", "VASP, vdW-DF2 single point with band energies (56 atoms, 3×3×3 k-mesh, bands at 33 k-points, spin-polarised): 4.3 h on 32 vCPUs (Intel Xeon).", "Together these used 959 vCPU-hours."]}}